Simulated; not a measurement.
{"formula": "Y8ZnTe4S3", "space_group": "R-3m", "property": "Bader charges", "method": {"name": "r²SCAN+rVV10, with Bader's analysis of the density", "program": "our DFT code", "known_error": "In our tests on over 100 crystals, our DFT code's and VASP's mean charges of an element differed by 0.01 e in the median, and by about 0.3 e at most, in perchlorates, where our DFT code's match a calculation with all the electrons."}, "notes": ["Sites are numbered by element in the order of the structure's list, and are given only where an element's atoms differ by 0.05 e or more.", "A Bader charge is not an oxidation state: in a salt it's usually smaller, and in an alloy it also counts how the atoms share the space.", "Our own script averages the atoms' charges, and gives any maximum of the density on a bond between two like atoms of a non-metal or metalloid to those atoms.", "Electrons between the atoms, as in an electride, count as an atom's unless the density has a maximum there.", "The values leave out spin–orbit coupling."], "structure": {"cell": {"a": 8.197, "c": 20.909}, "sites": [["Y", "6c", 0, 0, 0.2643], ["Y", "18h", 0.1671, 0.8329, 0.5952], ["Zn", "3a", 0, 0, 0], ["Te", "3b", 0, 0, 0.5], ["Te", "9d", 0.5, 0, 0.5], ["S", "9e", 0.5, 0, 0]], "relaxed_in": "r²SCAN+rVV10", "starting_structure": "a calculated one from the Alexandria database"}, "values": {"mean_charges_e": {"Y": 1.66, "Zn": -2.2, "Te": -1.45, "S": -1.76}, "charges_of_unlike_sites_e": {"Y1": 1.7, "Y2": 1.65}, "mean_basin_volumes_Å3": {"Y": 16.5, "Zn": 32.4, "Te": 38.9, "S": 28.4}}, "ground_state": {"method": "r²SCAN+rVV10", "program": "our DFT code", "energy_above_hull_meV_per_atom": 34, "magnetic_order": "none"}, "run_times": {"this_property": ["Our DFT code, r²SCAN+rVV10 single point with Bader charges (16 atoms, 8×8×8 k-mesh): 26 s on 16 vCPUs (AMD EPYC)."]}}